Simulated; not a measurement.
{"material": "amorphous Al₉₅Si₅ oxynitride with 10% N", "family": "amorphous high-κ oxides", "design": {"base": "Al", "second": "Si", "second_percent": 5, "third": null, "third_percent": 0, "fourth": null, "fourth_percent": 0, "nitrogen": 10}, "nominal_atomic_percent": {"Al": 38.74, "N": 5.92, "O": 53.3, "Si": 2.04}, "method": "One cell of this glass, which learned potentials quenched from the melt and DFT then relaxed. One cell's values scatter about the glass's. Springs kept the hot anions from pairing. So fast a quench leaves more disorder than a real glass has, and the composition may really crystallise or unmix. VASP then calculated the cells in r²SCAN+rVV10 at one k-point, without spin. A cell counts as relaxed if no force is over 0.15 eV/Å. A learned potential proposes how the ions follow a strain or a field, and directions in which it slides are pinned. That can leave one cell's modulus a fifth too high. The moduli are Voigt's averages, an upper bound. Neighbours are counted within 1.32 times the cation's usual distance to its three nearest anions, and their means are over the cations. The mean bond length averages each kind of bond's median. The formation energy is from the elements' crystals and molecules, whose runs had their own cutoff and k-meshes, with no correction. The electrons' responses are plain r²SCAN's. The spectrum is of independent electrons on a finer mesh, with the empty bands raised by HSE06's shift. Tauc's line is fitted where α is 30,000 to 200,000 per cm, and no gap is given where it ends well below the cells' lowest transitions. The index is at 633 nm, from ε∞ in a finite field, with that spectrum's dispersion.", "check_against_measurements": {"summary": "Against measurements on dense films and bulk glasses of oxides and oxynitrides, this method's mean error, and its root-mean-square error in a change, were: density 1% low and 5% (45 cases); Young's modulus 18% low and 21% (29 cases); index 1% high and 3% (34 cases); dielectric constant κ 3% low and 37% (76 cases); Tauc gap 13% low and 23% (31 cases, and 1 with no value). Over amorphous materials of all sorts, they were 1% high and 2% for 50 bond lengths, and 1% high and 13% for 53 coordination numbers. No formation energy or thermal conductivity was compared.", "properties": {"density": {"bar": "met", "least_change_taken_as_resolved": "12%"}, "Young's modulus": {"bar": "missed, with an error in a change of 21% (23% among films), against a bar of 11% and 64% for predicting no change", "least_change_taken_as_resolved": "26%"}, "refractive index": {"bar": "missed, with an error in a change of 4.1% among films, against a bar of 3.5% and 19% for predicting no change", "least_change_taken_as_resolved": "7%"}, "dielectric constant κ": {"bar": "missed, with an error in a change of 37% (45% among films), against a bar of 15% and 90% for predicting no change", "least_change_taken_as_resolved": "57%"}, "Tauc gap": {"bar": "missed, with an error in a change of 23%, against a bar of 9% and 39% for predicting no change", "least_change_taken_as_resolved": "26%"}, "mean bond length": {"bar": "missed, with an error in a change of 2.7% among films, against a bar of 2% and 22% for predicting no change", "least_change_taken_as_resolved": "4%"}, "mean coordination number": {"bar": "missed, with an error in a change of 13% (15% among films), against a bar of 10% and 69% for predicting no change", "least_change_taken_as_resolved": "17%"}}}, "atoms_in_the_cell": {"Al": 38, "N": 6, "O": 52, "Si": 2}, "density_g_per_cm3": 2.978, "youngs_modulus_gpa": 151.291, "mean_coordination": 4.3, "mean_bond_length_angstrom": 1.802, "formation_energy_ev_per_atom": -2.968, "bulk_modulus_gpa": 111.112, "shear_modulus_gpa": 59.42, "failures": [], "structure_from_the_learned_potential": {"cubic_cell_side_angstrom": 10.383, "positions_angstrom": {"Al": [[10.056, 7.544, 8.55], [5.059, 6.349, 5.971], [1.654, 8.719, 9.886], [8.963, 9.055, 5.117], [4.216, 10.298, 2.573], [2.798, 2.735, 2.428], [9.882, 6.543, 1.134], [7.695, 1.497, 0.617], [2.888, 0.74, 6.082], [0.744, 7.683, 5.885], [0.371, 1.111, 1.052], [6.908, 7.321, 0.483], [2.351, 7.676, 2.238], [9.52, 3.143, 7.456], [9.367, 5.818, 4.115], [4.011, 3.702, 9.425], [1.397, 0.051, 3.31], [1.136, 4.08, 10.22], [3.363, 8.276, 4.675], [2.03, 1.287, 9.267], [6.4, 4.436, 7.2], [4.04, 3.539, 6.238], [1.271, 3.655, 5.113], [4.519, 8.554, 0.125], [6.352, 8.841, 4.557], [8.391, 1.593, 3.478], [1.849, 5.2, 2.943], [5.037, 6.538, 2.882], [8.058, 6.737, 6.285], [4.822, 1.587, 0.58], [9.168, 3.939, 1.678], [1.646, 5.176, 7.758], [0.039, 0.89, 5.991], [5.385, 1.697, 4.074], [6.91, 8.563, 7.983], [6.389, 4.438, 1.065], [6.627, 4.298, 4.275], [8.66, 9.339, 2.159]], "N": [[2.815, 9.231, 3.183], [6.981, 2.546, 4.078], [9.528, 7.235, 5.206], [5.089, 7.495, 4.505], [5.314, 4.577, 5.53], [4.367, 1.781, 2.487]], "O": [[7.898, 3.691, 7.494], [6.049, 8.179, 9.578], [0.867, 2.354, 10.139], [4.178, 1.869, 5.561], [0.946, 6.832, 7.479], [4.847, 3.765, 7.888], [7.067, 5.682, 0.122], [9.702, 1.292, 7.715], [8.888, 5.525, 2.457], [7.799, 0.509, 2.103], [0.432, 7.311, 10.113], [1.696, 1.394, 2.24], [2.377, 4.22, 6.438], [7.886, 9.919, 8.432], [5.48, 7.635, 1.558], [6.288, 1.374, 10.116], [1.551, 0.873, 4.9], [2.552, 4.719, 9.242], [0.26, 4.227, 8.279], [9.224, 0.768, 10.313], [3.315, 6.249, 2.742], [3.189, 9.36, 6.136], [3.192, 8.878, 8.837], [0.063, 9.287, 8.705], [10.365, 2.757, 5.885], [8.464, 7.314, 7.979], [2.577, 3.664, 3.914], [2.034, 7.211, 4.872], [4.521, 10.138, 0.864], [6.033, 5.081, 2.743], [9.092, 0.521, 4.759], [7.413, 8.571, 6.021], [0.874, 6.72, 2.284], [3.806, 6.98, 7.048], [1.52, 0.009, 0.015], [3.528, 2.016, 9.774], [7.684, 3.231, 1.075], [2.08, 1.177, 7.531], [7.905, 5.322, 5.022], [7.888, 8.776, 3.631], [2.869, 7.973, 0.615], [8.524, 7.924, 1.064], [10.08, 4.85, 0.47], [2.015, 4.081, 1.5], [5.42, 10.244, 3.982], [10.35, 9.918, 2.328], [5.379, 9.143, 7.301], [6.467, 6.274, 7.073], [0.135, 9.399, 6.059], [4.939, 3.715, 0.486], [9.671, 2.375, 2.374], [0.471, 4.872, 4.144]], "Si": [[3.92, 8.553, 7.434], [9.301, 0.094, 8.78]]}}, "structure_relaxed_by_dft": {"cubic_cell_side_angstrom": 10.366, "positions_angstrom": {"Al": [[10.032, 7.532, 8.543], [5.042, 6.328, 5.966], [1.649, 8.711, 9.863], [8.954, 9.035, 5.105], [4.213, 10.278, 2.564], [2.801, 2.733, 2.412], [9.857, 6.53, 1.132], [7.677, 1.493, 0.61], [2.883, 0.736, 6.079], [0.749, 7.674, 5.879], [0.368, 1.118, 1.052], [6.892, 7.308, 0.477], [2.336, 7.661, 2.22], [9.519, 3.14, 7.45], [9.353, 5.808, 4.109], [4.006, 3.706, 9.423], [1.393, 0.049, 3.304], [1.128, 4.081, 10.187], [3.354, 8.257, 4.664], [2.022, 1.287, 9.26], [6.391, 4.427, 7.198], [4.035, 3.526, 6.239], [1.279, 3.646, 5.102], [4.505, 8.537, 0.111], [6.34, 8.825, 4.562], [8.377, 1.586, 3.472], [1.841, 5.186, 2.937], [5.025, 6.523, 2.876], [8.043, 6.723, 6.275], [4.814, 1.581, 0.577], [9.161, 3.929, 1.67], [1.665, 5.188, 7.745], [0.038, 0.886, 5.975], [5.374, 1.698, 4.072], [6.903, 8.546, 7.964], [6.386, 4.432, 1.067], [6.62, 4.288, 4.272], [8.641, 9.325, 2.155]], "N": [[2.808, 9.211, 3.17], [6.97, 2.54, 4.073], [9.515, 7.222, 5.201], [5.074, 7.477, 4.502], [5.306, 4.56, 5.525], [4.374, 1.777, 2.478]], "O": [[7.898, 3.693, 7.476], [6.033, 8.162, 9.555], [0.857, 2.354, 10.116], [4.173, 1.861, 5.558], [0.943, 6.831, 7.475], [4.84, 3.758, 7.885], [7.055, 5.672, 0.109], [9.688, 1.291, 7.697], [8.867, 5.513, 2.451], [7.78, 0.51, 2.095], [0.424, 7.309, 10.106], [1.695, 1.393, 2.238], [2.379, 4.211, 6.43], [7.867, 9.907, 8.416], [5.464, 7.619, 1.55], [6.274, 1.37, 10.085], [1.554, 0.875, 4.892], [2.557, 4.732, 9.235], [0.28, 4.23, 8.265], [9.21, 0.769, 10.298], [3.304, 6.239, 2.734], [3.183, 9.34, 6.123], [3.19, 8.878, 8.821], [0.061, 9.273, 8.693], [10.352, 2.752, 5.874], [8.442, 7.302, 7.972], [2.581, 3.662, 3.901], [2.038, 7.185, 4.875], [4.511, 10.117, 0.854], [6.027, 5.074, 2.74], [9.076, 0.515, 4.748], [7.405, 8.558, 6.016], [0.859, 6.711, 2.289], [3.788, 6.949, 7.052], [1.513, 0.011, 0.023], [3.513, 2.024, 9.772], [7.679, 3.226, 1.06], [2.082, 1.181, 7.526], [7.887, 5.317, 5.014], [7.867, 8.757, 3.623], [2.862, 7.944, 0.6], [8.505, 7.912, 1.061], [10.057, 4.846, 0.459], [2.001, 4.074, 1.49], [5.405, 10.222, 3.982], [10.329, 9.902, 2.327], [5.371, 9.108, 7.273], [6.45, 6.263, 7.066], [0.145, 9.386, 6.048], [4.931, 3.717, 0.5], [9.66, 2.363, 2.363], [0.467, 4.855, 4.137]], "Si": [[3.908, 8.532, 7.419], [9.283, 0.099, 8.764]]}}, "run_times": ["melt and quench on the learned potential PET-MAD-S 1.6 (with VASP's single points, to correct its pressure), 6 runs (98 to 103 atoms): 5,340 to 6,375 s each on 4 vCPUs (AMD EPYC).", "r²SCAN+rVV10 relaxation in VASP, 6 runs (98 to 103 atoms): 169 to 794 s each on 16 vCPUs (AMD EPYC, Intel Xeon).", "r²SCAN response to a field in VASP, 4 runs (98 to 103 atoms): 438 to 666 s each on 16 vCPUs (AMD EPYC, Intel Xeon).", "r²SCAN+rVV10 force constants in VASP, 4 runs (98 to 103 atoms): 441 to 677 s each on 16 vCPUs (AMD EPYC, Intel Xeon).", "r²SCAN+rVV10 elastic constants in VASP, 6 runs (98 to 103 atoms): 648 to 967 s each on 16 vCPUs (AMD EPYC, Intel Xeon).", "HSE06 levels in VASP, 4 runs (98 to 103 atoms): 62 to 143 s each on 16 vCPUs (Intel Xeon).", "r²SCAN optical spectrum in VASP, 4 runs (98 to 103 atoms): 359 to 631 s each on 16 vCPUs (AMD EPYC, Intel Xeon)."]}